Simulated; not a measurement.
{"formula": "LiCoO2", "space_group": "R-3m", "property": "relaxed structure and ground state", "method": {"name": "vdW-DF3-opt2", "program": "VASP 6.6.1", "in_general": "The crystal is relaxed with density functional theory in VASP, a plane-wave PAW code, using vdW-DF3-opt2, a nonlocal van der Waals functional, with spin. DFT starts from a learned potential's guess (PET-MAD or PET-OMat) where that lies near the starting structure, and from the starting structure too where the guess goes far. A few collinear magnetic orders are tried wherever a moment survives, and the relaxation keeps the starting symmetry unless such an order lowers it. All this is at 0 K, for perfectly ordered crystals, without zero-point energy, spin–orbit coupling or a Hubbard U. VASP gives the energies, forces and stresses, and our own optimiser moves the atoms and the cell, with the stress corrected for the finite cutoff."}, "values": {"volume_Å3_per_atom": 8.0, "density_g_per_cm3": 5.08, "formation_energy_eV_per_atom": -1.683, "band_gap_eV": 1.09, "least_direct_gap_eV": 1.13, "magnetic_order": "none"}, "structure": {"cell": {"a": 2.828, "c": 13.855}, "sites": [["Li", "3a", 0, 0, 0], ["Co", "3b", 0, 0, 0.5], ["O", "6c", 0, 0, 0.2397]], "relaxed_in": "vdW-DF3-opt2", "starting_structure": "a measured one from the Crystallography Open Database", "before_relaxation": {"space_group": "R-3m", "cell": {"a": 2.815, "c": 14.052}, "sites": [["Li", "3a", 0, 0, 0], ["Co", "3b", 0, 0, 0.5], ["O", "6c", 0, 0, 0.2397]]}}, "measured": ["Measured at 298 K: a = 2.815 Å and c = 14.052 Å (Lin et al., Crystal Growth & Design, 2012; COD 4505482). The relaxed volume is 0.5% smaller. In the measured cell, the relaxed fractional coordinates put every atom within 0.01 Å of its measured place."], "notes_on_the_results": {"notes": ["Relaxed LiCoO₂: space group R-3m, 4 atoms in the primitive cell, 8.00 Å³ per atom, 5.08 g/cm³", "Neighbours: Li has 6 O at 2.09 Å [LiO₆ octahedron, angles 85 to 95°]. Co has 6 O at 1.92 Å [CoO₆ octahedron, angles 85 to 95°]. O has 3 Co at 1.92 Å and 3 Li at 2.09 Å. The shortest Li–Co distance is 2.83 Å, Li–Li 2.83 Å and Co–Co 2.83 Å.", "Formation energy: −1.683 eV per atom, from bcc Li (space group Im-3m), ferromagnetic hcp Co (space group P6_3/mmc) and O₂ molecules.", "Magnetism: no moments. No lower state came from starting with parallel or opposed spins.", "Band gap (vdW-DF3-opt2): 1.09 eV, indirect, from a point near k = (0.19, 0.01, 1.22) to a point near k = (0.27, 0, 1.12). At their nearest, the two edges' k-points lie 0.19 Å⁻¹ apart. The least direct gap is 1.13 eV, at a point near k = (0.25, 0, 1.1). Here k is in the reciprocal axes of the conventional cell."]}, "run_times": {"this_calculation": ["VASP, vdW-DF3-opt2 single point, 7 runs: from 13 s (4 atoms, 196 k-points, light settings) to 14 min (8 atoms, 196 k-points, spin-polarised, light settings) on 16 vCPUs, summing to 23 min.", "The learned potential PET-OMat, finite-difference Hessian to precondition DFT's relaxation, 2 runs (4 atoms): 8 to 10 s each on 4 vCPUs (AMD EPYC).", "VASP, vdW-DF3-opt2 relaxation, 2 runs (4 atoms, 3 steps): 42 s (196 k-points) and 71 s (784 k-points) on 16 vCPUs.", "VASP, vdW-DF3-opt2 single point with band energies (4 atoms, 256 k-points, bands at 207 k-points): 32 s on 16 vCPUs (AMD EPYC).", "Together these used 6.8 vCPU-hours."]}}